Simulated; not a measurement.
{"material": "amorphous Hf₀.₆La₀.₄O₁.₈ on Si", "family": "amorphous insulators on silicon, germanium and other cubic channels", "design": {"channel": "Si", "host": "Hf", "guest": "La", "share": 0.4, "nitrogen": 0}, "what": "one periodic stack of amorphous Hf₀.₆La₀.₄O₁.₈ and Si(001), with two interfaces", "formula": "Hf24La16O88Si88", "method": "A stack is periodic, with two abrupt interfaces on Si(001), and has no native oxide, interlayer, hydrogen or fixed charge. The insulator has just enough extra anions to take the electrons of the faces' cut bonds. The insulator was melted and quenched between the faces by the learned potential PET-MAD, with every mass set to 25 u, under restraints that keep the channel whole, its back bonds free of anions, the anions apart and the film unpolarised. Then r²SCAN relaxed it for up to about eight steps at one k-point, with the channel's inner planes held, and lined up the two sides by the potentials at their atoms. The insulator's edges are medians over 6 cells of the glass alone, which PET-MAD quenched and r²SCAN relaxed. They are from PBE0 with 1/ε∞ of exact exchange, in one snapshot of PET-MAD's zero-point and 300 K vibrations. The channel's edges are HSE06's at r²SCAN's lattice, with the valence edge raised as spin–orbit coupling raises r²SCAN's. The code is our DFT code, but for the channel's lattice and spin–orbit shift and the glass's ε∞, which are VASP's.", "check_against_measurements": {"summary": "This method failed its check, against internal photoemission from one group on 12 channels and photoemission from seven groups on silicon. Between channels, a change in the insulator's conduction edge over the channel's valence edge was 0.68 eV off (root mean square), where 0.5 was allowed and predicting no change gives 0.70. A change of insulator was 0.69 eV off for electrons, against 0.64, and 0.87 for holes, against 0.92. Without silica, both were about twice as far off as predicting no change. Against internal photoemission, the conduction edges of insulators other than silica lay 0.5 eV too low on silicon, on average, and 0.5 eV too high on germanium. Barriers for holes were 0.7 eV too high on average, and Al₂O₃'s and HfO₂'s on silicon 0.9 to 2.3 eV too high. Nine of the alloy channels weren't compared, SiGe among them. The channel's gap, which the barrier for electrons subtracts, is unchecked, as are the density, the permittivity and the bonds.", "properties": {}}, "caveats": ["The potential feels no long-range field, and it sets where the ions near the interface end up, and so the interface's dipole. Melting eight pairs again in r²SCAN moved their mean barriers by up to 0.7 eV, and the standard errors leave that out.", "A stack has a gap if r²SCAN gives it over 0.3 eV at its one k-point. The others are averaged in, and the mean is unsound if they are the majority.", "By our own rule, a cell is partly crystallised if its cations' strongest Bragg peak is over half a perfect crystal's. Glassy ones have 0.15 to 0.4 of it, and some lie between.", "The hybrid's gaps of these glasses can miss those of real films by about 2 eV either way. Silica's is 9.9 eV against a measured 8.9 (Afanas'ev and Stesmans, 2000)."], "against_photoemission": "This very pair wasn't compared. In the check's HfO₂ on Si, the insulator's conduction edge over the channel's valence edge is 0.65 eV below the median of 3 series of measurements (whose values span 0.1 eV), and the barrier for holes is 1.12 eV above the median of 6 series of measurements (whose values span 0.6 eV). In the check's Hf₀.₇Si₀.₃O₂ on Si, the insulator's conduction edge over the channel's valence edge is 0.37 eV below the median of 2 series of measurements (whose values span 0.5 eV), and the barrier for holes is 1.20 eV above the median of 2 series of measurements (whose values span 0.6 eV). In the check's Hf₀.₉Si₀.₁O₂ on Si, the insulator's conduction edge over the channel's valence edge is 0.25 eV below one group's measured value, and the barrier for holes is 0.63 eV above one group's measured value. This design may miss by another amount.", "this_stack": {"electron_barrier_ev": 1.822, "hole_barrier_ev": 2.895, "r2scan_gap_at_one_k_point_ev": 1.232}, "mean_of_all_stacks": {"electron_barrier_ev": 1.727, "hole_barrier_ev": 2.992, "percent_with_a_gap": 100.0}, "partly_crystallised": false, "strongest_bragg_peak_of_the_cations": 0.256, "mean_atom_of_the_channel_faces": {"bonds_to_insulator_anions": 2.0, "bonds_to_insulator_cations": 0.0, "bonds_along_the_face": 0.0, "share_with_under_four_bonds": 0.0}, "largest_force_left_ev_angstrom": 0.117, "quench_ps": 13.8, "structure_from_learned_potential": {"lattice_angstrom": [[10.88, 0.0, 0.0], [0.0, 10.88, 0.0], [0.0, 0.0, 30.89]], "sites_fractional": [["Si", 0.9805, 0.9802, 0.4395], ["Si", 0.2671, 0.2789, 0.4396], ["Si", 0.9626, 0.4683, 0.4396], ["Si", 0.2682, 0.7509, 0.4408], ["Si", 0.4637, 0.9718, 0.4423], ["Si", 0.7714, 0.2344, 0.4442], ["Si", 0.4813, 0.4778, 0.4383], ["Si", 0.7703, 0.7636, 0.4385], ["Si", 0.1195, 0.3764, 0.3969], ["Si", 0.3654, 0.1207, 0.3986], ["Si", 0.1244, 0.866, 0.3993], ["Si", 0.3752, 0.618, 0.394], ["Si", 0.6245, 0.3554, 0.4005], ["Si", 0.8781, 0.1173, 0.3938], ["Si", 0.6205, 0.8751, 0.399], ["Si", 0.8679, 0.6159, 0.3947], ["Si", 0.0005, 0.2485, 0.352], ["Si", 0.2435, 0.9963, 0.3535], ["Si", 0.9985, 0.7453, 0.3531], ["Si", 0.2447, 0.4988, 0.3515], ["Si", 0.4963, 0.2425, 0.3538], ["Si", 0.7449, 0.9971, 0.3524], ["Si", 0.5007, 0.7491, 0.3526], ["Si", 0.7398, 0.4906, 0.353], ["Si", 0.125, 0.125, 0.3082], ["Si", 0.375, 0.375, 0.3082], ["Si", 0.125, 0.625, 0.3082], ["Si", 0.375, 0.875, 0.3082], ["Si", 0.625, 0.125, 0.3082], ["Si", 0.875, 0.375, 0.3082], ["Si", 0.625, 0.625, 0.3082], ["Si", 0.875, 0.875, 0.3082], ["Si", 0.0, 0.0, 0.2642], ["Si", 0.25, 0.25, 0.2642], ["Si", 0.0, 0.5, 0.2642], ["Si", 0.25, 0.75, 0.2642], ["Si", 0.5, 0.0, 0.2642], ["Si", 0.75, 0.25, 0.2642], ["Si", 0.5, 0.5, 0.2642], ["Si", 0.75, 0.75, 0.2642], ["Si", 0.125, 0.375, 0.2201], ["Si", 0.375, 0.125, 0.2201], ["Si", 0.125, 0.875, 0.2201], ["Si", 0.375, 0.625, 0.2201], ["Si", 0.625, 0.375, 0.2201], ["Si", 0.875, 0.125, 0.2201], ["Si", 0.625, 0.875, 0.2201], ["Si", 0.875, 0.625, 0.2201], ["Si", 0.0, 0.25, 0.1761], ["Si", 0.25, 0.0, 0.1761], ["Si", 0.0, 0.75, 0.1761], ["Si", 0.25, 0.5, 0.1761], ["Si", 0.5, 0.25, 0.1761], ["Si", 0.75, 0.0, 0.1761], ["Si", 0.5, 0.75, 0.1761], ["Si", 0.75, 0.5, 0.1761], ["Si", 0.125, 0.125, 0.1321], ["Si", 0.375, 0.375, 0.1321], ["Si", 0.125, 0.625, 0.1321], ["Si", 0.375, 0.875, 0.1321], ["Si", 0.625, 0.125, 0.1321], ["Si", 0.875, 0.375, 0.1321], ["Si", 0.625, 0.625, 0.1321], ["Si", 0.875, 0.875, 0.1321], ["Si", 0.9987, 0.9996, 0.0892], ["Si", 0.2528, 0.254, 0.0894], ["Si", 0.0022, 0.498, 0.0885], ["Si", 0.2541, 0.7529, 0.0876], ["Si", 0.5007, 0.9978, 0.088], ["Si", 0.7483, 0.2558, 0.0869], ["Si", 0.5032, 0.4994, 0.0845], ["Si", 0.752, 0.7516, 0.0889], ["Si", 0.1402, 0.3861, 0.0448], ["Si", 0.3792, 0.1319, 0.0462], ["Si", 0.1284, 0.8824, 0.0453], ["Si", 0.3855, 0.6391, 0.0416], ["Si", 0.6342, 0.3787, 0.0365], ["Si", 0.8825, 0.1329, 0.0466], ["Si", 0.6343, 0.8797, 0.0442], ["Si", 0.8838, 0.6318, 0.0463], ["Si", 0.0266, 0.2444, 0.006], ["Si", 0.2278, 0.0352, 0.005], ["Si", 0.0287, 0.7362, 0.0031], ["Si", 0.2431, 0.5338, 0.9995], ["Si", 0.5226, 0.2215, 0.9978], ["Si", 0.7438, 0.0258, 0.0031], ["Si", 0.5344, 0.7435, 0.9963], ["Si", 0.7503, 0.5378, 0.9977], ["Hf", 0.2872, 0.1255, 0.9118], ["Hf", 0.2632, 0.5683, 0.7534], ["O", 0.9266, 0.5431, 0.7521], ["O", 0.4359, 0.8539, 0.5706], ["O", 0.1251, 0.14, 0.9853], ["O", 0.2376, 0.986, 0.5469], ["O", 0.7033, 0.3496, 0.8073], ["O", 0.6922, 0.5929, 0.8254], ["O", 0.326, 0.2881, 0.8817], ["O", 0.2038, 0.2505, 0.4861], ["Hf", 0.1035, 0.7466, 0.8172], ["La", 0.2356, 0.4835, 0.885], ["O", 0.7079, 0.9769, 0.6567], ["La", 0.959, 0.996, 0.9073], ["O", 0.4365, 0.3468, 0.7744], ["O", 0.6405, 0.5045, 0.74], ["La", 0.617, 0.6252, 0.9], ["O", 0.4072, 0.0248, 0.883], ["O", 0.3729, 0.3802, 0.454], ["O", 0.889, 0.4601, 0.6658], ["O", 0.2289, 0.8323, 0.6685], ["Hf", 0.2507, 0.879, 0.6088], ["O", 0.5566, 0.8516, 0.8472], ["O", 0.1642, 0.4035, 0.7596], ["O", 0.1254, 0.3461, 0.6609], ["O", 0.602, 0.5537, 0.575], ["O", 0.3771, 0.5923, 0.6983], ["La", 0.7726, 0.9132, 0.5266], ["O", 0.4437, 0.6153, 0.7751], ["O", 0.7939, 0.9764, 0.9573], ["O", 0.2318, 0.6873, 0.4868], ["Hf", 0.5177, 0.3913, 0.5858], ["O", 0.209, 0.5895, 0.8209], ["O", 0.3317, 0.1122, 0.8025], ["O", 0.1076, 0.1091, 0.747], ["O", 0.1325, 0.6335, 0.9892], ["O", 0.79, 0.0013, 0.8578], ["Hf", 0.6325, 0.9596, 0.7196], ["O", 0.9371, 0.6313, 0.8376], ["O", 0.1767, 0.7298, 0.7532], ["O", 0.8584, 0.1977, 0.8998], ["La", 0.2306, 0.9393, 0.7313], ["O", 0.1233, 0.4603, 0.5704], ["O", 0.8978, 0.2931, 0.7358], ["O", 0.859, 0.3598, 0.4528], ["O", 0.1282, 0.5697, 0.697], ["La", 0.743, 0.4991, 0.5135], ["O", 0.6684, 0.2965, 0.6132], ["O", 0.3637, 0.4695, 0.5553], ["Hf", 0.4164, 0.0455, 0.5489], ["O", 0.9577, 0.3133, 0.9671], ["O", 0.0165, 0.0438, 0.4851], ["O", 0.7445, 0.1534, 0.488], ["Hf", 0.0557, 0.0384, 0.5493], ["O", 0.7789, 0.9988, 0.7549], ["O", 0.9712, 0.7858, 0.9583], ["O", 0.9842, 0.9445, 0.6988], ["O", 0.7326, 0.7227, 0.4878], ["La", 0.7708, 0.8228, 0.8117], ["Hf", 0.5506, 0.4757, 0.7968], ["Hf", 0.5624, 0.914, 0.6203], ["O", 0.8174, 0.5424, 0.9491], ["O", 0.6793, 0.8022, 0.5868], ["Hf", 0.4091, 0.946, 0.8239], ["O", 0.3897, 0.0164, 0.6208], ["O", 0.6047, 0.1714, 0.8614], ["O", 0.4622, 0.2376, 0.9489], ["Hf", 0.7193, 0.2061, 0.5554], ["O", 0.8465, 0.3286, 0.5446], ["O", 0.251, 0.868, 0.8159], ["La", 0.0563, 0.6629, 0.539], ["O", 0.8672, 0.5769, 0.5735], ["O", 0.9795, 0.5369, 0.4854], ["O", 0.403, 0.3732, 0.6381], ["O", 0.6474, 0.5941, 0.6627], ["O", 0.871, 0.0733, 0.5761], ["O", 0.521, 0.8346, 0.6775], ["O", 0.9328, 0.1437, 0.8036], ["Hf", 0.4462, 0.1741, 0.7542], ["Hf", 0.841, 0.4936, 0.8058], ["O", 0.3342, 0.1311, 0.7085], ["O", 0.6277, 0.1158, 0.9871], ["La", 0.2583, 0.5418, 0.6388], ["Hf", 0.7564, 0.6567, 0.6162], ["Hf", 0.9426, 0.676, 0.9042], ["O", 0.7789, 0.7558, 0.8934], ["O", 0.3768, 0.8515, 0.4548], ["Hf", 0.0262, 0.4141, 0.7127], ["O", 0.6287, 0.6245, 0.9867], ["O", 0.8758, 0.7773, 0.6432], ["Hf", 0.2338, 0.3329, 0.5422], ["O", 0.683, 0.3907, 0.9082], ["O", 0.4913, 0.0277, 0.4901], ["La", 0.138, 0.218, 0.808], ["O", 0.3747, 0.2228, 0.5655], ["O", 0.6026, 0.1566, 0.7197], ["O", 0.5966, 0.3234, 0.5316], ["O", 0.9706, 0.8633, 0.5439], ["La", 0.7154, 0.3478, 0.6916], ["O", 0.4845, 0.975, 0.7627], ["O", 0.871, 0.8761, 0.4516], ["O", 0.9117, 0.3678, 0.8475], ["La", 0.6176, 0.9717, 0.9066], ["Hf", 0.9266, 0.1028, 0.7354], ["La", 0.4222, 0.6667, 0.5317], ["Hf", 0.7918, 0.1973, 0.8397], ["La", 0.9784, 0.7271, 0.7109], ["O", 0.084, 0.9751, 0.6132], ["Hf", 0.5254, 0.3093, 0.8905], ["O", 0.234, 0.7083, 0.5849], ["O", 0.0249, 0.5065, 0.9078], ["O", 0.5359, 0.5513, 0.4795], ["La", 0.2772, 0.2023, 0.6432], ["O", 0.3027, 0.4897, 0.9545], ["O", 0.5201, 0.7916, 0.9469], ["Hf", 0.55, 0.6561, 0.7136], ["O", 0.1331, 0.1103, 0.8816], ["O", 0.055, 0.8046, 0.8783], ["O", 0.8936, 0.1469, 0.6689], ["O", 0.2895, 0.9969, 0.9596], ["Hf", 0.9027, 0.9809, 0.6414], ["O", 0.6023, 0.0476, 0.5702], ["O", 0.6616, 0.7832, 0.7443], ["O", 0.4817, 0.4743, 0.8624], ["Hf", 0.8787, 0.3798, 0.9146], ["O", 0.1197, 0.2107, 0.5726], ["O", 0.9714, 0.8233, 0.7818], ["La", 0.9614, 0.354, 0.605]]}, "structure_after_r2scan": {"lattice_angstrom": [[10.88, 0.0, 0.0], [0.0, 10.88, 0.0], [0.0, 0.0, 30.89]], "sites_fractional": [["Si", 0.982, 0.981, 0.4387], ["Si", 0.2687, 0.2798, 0.4386], ["Si", 0.9629, 0.468, 0.4383], ["Si", 0.2696, 0.7505, 0.4388], ["Si", 0.466, 0.9699, 0.4413], ["Si", 0.7718, 0.2346, 0.4431], ["Si", 0.4837, 0.4778, 0.4364], ["Si", 0.7714, 0.7641, 0.4378], ["Si", 0.1209, 0.3762, 0.3963], ["Si", 0.3664, 0.1197, 0.3986], ["Si", 0.1256, 0.8668, 0.3987], ["Si", 0.3766, 0.6176, 0.3927], ["Si", 0.6258, 0.3542, 0.3997], ["Si", 0.8797, 0.1174, 0.3933], ["Si", 0.622, 0.8745, 0.3984], ["Si", 0.8683, 0.6157, 0.394], ["Si", 0.0008, 0.2491, 0.3515], ["Si", 0.2444, 0.9967, 0.3529], ["Si", 0.9986, 0.7459, 0.3527], ["Si", 0.245, 0.4988, 0.3509], ["Si", 0.496, 0.2424, 0.3533], ["Si", 0.7458, 0.9974, 0.352], ["Si", 0.501, 0.7496, 0.3519], ["Si", 0.7401, 0.4902, 0.3525], ["Si", 0.125, 0.125, 0.3082], ["Si", 0.375, 0.375, 0.3082], ["Si", 0.125, 0.625, 0.3082], ["Si", 0.375, 0.875, 0.3082], ["Si", 0.625, 0.125, 0.3082], ["Si", 0.875, 0.375, 0.3082], ["Si", 0.625, 0.625, 0.3082], ["Si", 0.875, 0.875, 0.3082], ["Si", 0.0, 0.0, 0.2642], ["Si", 0.25, 0.25, 0.2642], ["Si", 0.0, 0.5, 0.2642], ["Si", 0.25, 0.75, 0.2642], ["Si", 0.5, 0.0, 0.2642], ["Si", 0.75, 0.25, 0.2642], ["Si", 0.5, 0.5, 0.2642], ["Si", 0.75, 0.75, 0.2642], ["Si", 0.125, 0.375, 0.2201], ["Si", 0.375, 0.125, 0.2201], ["Si", 0.125, 0.875, 0.2201], ["Si", 0.375, 0.625, 0.2201], ["Si", 0.625, 0.375, 0.2201], ["Si", 0.875, 0.125, 0.2201], ["Si", 0.625, 0.875, 0.2201], ["Si", 0.875, 0.625, 0.2201], ["Si", 0.0, 0.25, 0.1761], ["Si", 0.25, 0.0, 0.1761], ["Si", 0.0, 0.75, 0.1761], ["Si", 0.25, 0.5, 0.1761], ["Si", 0.5, 0.25, 0.1761], ["Si", 0.75, 0.0, 0.1761], ["Si", 0.5, 0.75, 0.1761], ["Si", 0.75, 0.5, 0.1761], ["Si", 0.125, 0.125, 0.1321], ["Si", 0.375, 0.375, 0.1321], ["Si", 0.125, 0.625, 0.1321], ["Si", 0.375, 0.875, 0.1321], ["Si", 0.625, 0.125, 0.1321], ["Si", 0.875, 0.375, 0.1321], ["Si", 0.625, 0.625, 0.1321], ["Si", 0.875, 0.875, 0.1321], ["Si", 0.9983, 0.9991, 0.0894], ["Si", 0.2519, 0.2545, 0.0892], ["Si", 0.0019, 0.4979, 0.0882], ["Si", 0.2534, 0.7524, 0.0878], ["Si", 0.5002, 0.9976, 0.0883], ["Si", 0.7481, 0.2547, 0.0868], ["Si", 0.5031, 0.4993, 0.0846], ["Si", 0.7516, 0.7508, 0.089], ["Si", 0.1386, 0.385, 0.044], ["Si", 0.3771, 0.1301, 0.0464], ["Si", 0.1257, 0.88, 0.0453], ["Si", 0.3841, 0.6377, 0.042], ["Si", 0.6319, 0.3771, 0.0363], ["Si", 0.8804, 0.1297, 0.0464], ["Si", 0.6313, 0.8772, 0.0444], ["Si", 0.8812, 0.6302, 0.0459], ["Si", 0.0251, 0.2406, 0.0062], ["Si", 0.227, 0.0314, 0.0054], ["Si", 0.026, 0.7339, 0.0026], ["Si", 0.2425, 0.5337, 0.9992], ["Si", 0.5204, 0.2183, 0.9982], ["Si", 0.7406, 0.0217, 0.0035], ["Si", 0.5311, 0.741, 0.9965], ["Si", 0.7458, 0.537, 0.9974], ["Hf", 0.2823, 0.1178, 0.9121], ["Hf", 0.2545, 0.5626, 0.7528], ["O", 0.9188, 0.5298, 0.7524], ["O", 0.4329, 0.8568, 0.5686], ["O", 0.1247, 0.1364, 0.986], ["O", 0.2361, 0.9928, 0.5452], ["O", 0.7006, 0.3395, 0.8049], ["O", 0.6839, 0.5827, 0.823], ["O", 0.3172, 0.2815, 0.8824], ["O", 0.205, 0.2547, 0.4855], ["Hf", 0.0918, 0.7387, 0.8163], ["La", 0.2298, 0.4775, 0.8847], ["O", 0.7053, 0.9703, 0.6557], ["La", 0.9519, 0.9888, 0.9068], ["O", 0.4352, 0.328, 0.7747], ["O", 0.6264, 0.4888, 0.7359], ["La", 0.5983, 0.6272, 0.8967], ["O", 0.3997, 0.0169, 0.8821], ["O", 0.3752, 0.381, 0.4522], ["O", 0.8839, 0.4427, 0.6671], ["O", 0.2311, 0.8186, 0.6639], ["Hf", 0.2499, 0.8803, 0.6059], ["O", 0.5445, 0.8337, 0.8498], ["O", 0.1627, 0.3948, 0.7589], ["O", 0.1206, 0.3386, 0.6605], ["O", 0.6007, 0.5578, 0.5726], ["O", 0.3682, 0.5917, 0.698], ["La", 0.7723, 0.9188, 0.525], ["O", 0.4347, 0.6017, 0.7747], ["O", 0.7874, 0.9693, 0.9575], ["O", 0.2302, 0.6871, 0.4844], ["Hf", 0.5143, 0.3958, 0.5839], ["O", 0.198, 0.5832, 0.8202], ["O", 0.3242, 0.0971, 0.802], ["O", 0.1033, 0.0929, 0.7492], ["O", 0.1307, 0.6319, 0.9889], ["O", 0.7774, 0.9931, 0.8582], ["Hf", 0.6274, 0.9472, 0.7182], ["O", 0.9273, 0.6226, 0.8381], ["O", 0.164, 0.7229, 0.7521], ["O", 0.8489, 0.1901, 0.9005], ["La", 0.2219, 0.9265, 0.7281], ["O", 0.1255, 0.4665, 0.5697], ["O", 0.901, 0.2781, 0.7377], ["O", 0.8593, 0.3597, 0.4519], ["O", 0.1159, 0.5635, 0.6964], ["La", 0.7431, 0.4997, 0.512], ["O", 0.6609, 0.2962, 0.6125], ["O", 0.3652, 0.4734, 0.5509], ["Hf", 0.4158, 0.0487, 0.5475], ["O", 0.9565, 0.306, 0.9665], ["O", 0.0149, 0.0454, 0.4845], ["O", 0.7436, 0.155, 0.487], ["Hf", 0.0542, 0.0433, 0.5491], ["O", 0.7733, 0.9849, 0.7541], ["O", 0.9692, 0.7817, 0.9572], ["O", 0.9865, 0.9339, 0.6979], ["O", 0.7339, 0.7256, 0.4873], ["La", 0.7592, 0.8129, 0.8119], ["Hf", 0.5442, 0.463, 0.7945], ["Hf", 0.5595, 0.9158, 0.6189], ["O", 0.8166, 0.5356, 0.9499], ["O", 0.6738, 0.8055, 0.5837], ["Hf", 0.3996, 0.932, 0.824], ["O", 0.3878, 0.0185, 0.619], ["O", 0.597, 0.1679, 0.8615], ["O", 0.459, 0.2333, 0.9492], ["Hf", 0.7159, 0.2087, 0.5554], ["O", 0.8443, 0.3289, 0.544], ["O", 0.2418, 0.8555, 0.8161], ["La", 0.0551, 0.6661, 0.5365], ["O", 0.8659, 0.5773, 0.5729], ["O", 0.9784, 0.5365, 0.4842], ["O", 0.3934, 0.3848, 0.6347], ["O", 0.6448, 0.5951, 0.6602], ["O", 0.8694, 0.0756, 0.5761], ["O", 0.5157, 0.8316, 0.6756], ["O", 0.9266, 0.1287, 0.8055], ["Hf", 0.4393, 0.157, 0.7538], ["Hf", 0.8357, 0.4834, 0.8064], ["O", 0.3267, 0.1216, 0.7073], ["O", 0.6252, 0.1125, 0.9872], ["La", 0.249, 0.5546, 0.6383], ["Hf", 0.7476, 0.659, 0.6128], ["Hf", 0.9331, 0.6684, 0.9043], ["O", 0.7686, 0.7453, 0.8933], ["O", 0.3792, 0.8492, 0.4539], ["Hf", 0.0225, 0.4022, 0.7126], ["O", 0.6253, 0.6232, 0.9852], ["O", 0.8685, 0.7753, 0.6421], ["Hf", 0.2347, 0.337, 0.5415], ["O", 0.677, 0.3876, 0.9073], ["O", 0.4935, 0.0258, 0.4892], ["La", 0.1318, 0.2068, 0.8087], ["O", 0.3762, 0.2271, 0.5643], ["O", 0.5952, 0.1411, 0.7186], ["O", 0.5962, 0.3267, 0.5302], ["O", 0.9694, 0.8664, 0.5432], ["La", 0.7162, 0.3248, 0.6918], ["O", 0.4822, 0.9613, 0.7639], ["O", 0.8723, 0.8769, 0.4501], ["O", 0.906, 0.3572, 0.848], ["La", 0.6097, 0.9671, 0.9074], ["Hf", 0.9232, 0.0873, 0.737], ["La", 0.422, 0.6703, 0.5287], ["Hf", 0.7849, 0.19, 0.8401], ["La", 0.9596, 0.715, 0.7109], ["O", 0.0835, 0.976, 0.6125], ["Hf", 0.5197, 0.3057, 0.8907], ["O", 0.2327, 0.7113, 0.5805], ["O", 0.0199, 0.5, 0.9072], ["O", 0.539, 0.5532, 0.477], ["La", 0.2781, 0.207, 0.6424], ["O", 0.3028, 0.494, 0.9535], ["O", 0.5102, 0.7897, 0.9474], ["Hf", 0.5457, 0.6452, 0.7115], ["O", 0.1276, 0.1008, 0.8822], ["O", 0.0413, 0.8, 0.8767], ["O", 0.8819, 0.1348, 0.6718], ["O", 0.2873, 0.9906, 0.96], ["Hf", 0.9009, 0.9749, 0.6412], ["O", 0.6008, 0.0503, 0.5693], ["O", 0.6588, 0.769, 0.7421], ["O", 0.4738, 0.4669, 0.8607], ["Hf", 0.8732, 0.3726, 0.915], ["O", 0.1196, 0.2151, 0.572], ["O", 0.957, 0.811, 0.7809], ["La", 0.9623, 0.3614, 0.6032]]}, "definitions": "The barrier for holes is the channel's valence edge less the insulator's, and that for electrons is the insulator's conduction edge less the channel's. By our own rule, the glass's valence edge passes over one filled level for every 20 anions, which in oxides usually puts it 0.2 to 0.7 eV under the highest, and with nitrogen can put it further. Its conduction edge passes over up to as many empty levels that are spread over fewer than ten atoms.", "run_times": ["r²SCAN and HSE06 on the channel's crystal in our DFT code (8 atoms): 26 s on 16 vCPUs (Intel Xeon).", "melt, quench and vibrations of the glass with PET-MAD, 6 runs (98 atoms): 1,473 to 1,861 s each on 4 vCPUs (AMD EPYC).", "r²SCAN relaxation of the glass in our DFT code, 6 runs (98 atoms): 194 to 507 s each on 16 vCPUs (AMD EPYC, Intel Xeon).", "levels of the glass in our DFT code, once with HSE06 and twice with dielectric-dependent PBE0, 6 runs (98 atoms): 481 to 1,260 s each on 16 vCPUs (AMD EPYC, Intel Xeon).", "melt and quench of the insulator on the channel with PET-MAD, 10 runs (216 atoms): 485 to 1,063 s each on 16 vCPUs (AMD EPYC, Intel Xeon).", "r²SCAN relaxation of the stack in our DFT code, 10 runs (216 atoms): 216 to 613 s each on 16 vCPUs (Intel Xeon)."]}